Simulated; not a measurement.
{"formula": "La6CmO12", "space_group": "R-3", "property": "electric field gradients and quadrupole couplings", "method": {"name": "r²SCAN", "program": "dft", "known_error": "In our tests on 74 crystals, none a known magnet or with a U, 83 quadrupole couplings lay typically 10% from the measured ones, but small ones can be far off, and in four salts with nearly degenerate d orbitals Fe's Mössbauer splittings were mostly 1.6 to 3 times too large."}, "notes": ["The gradients are for atoms at rest. Vzz is the tensor's principal value of largest size. A coupling is the size of eQVzz/h, for the isotope's tabulated quadrupole moment Q (Stone, IAEA, INDC(NDS)-0833, 2021). A site's number counts its element's sites in the structure's order.", "Spin–orbit coupling is left out, which can move the gradients at and beside Cm. In our tests it moved some heavy elements' by next to nothing, and Bi's in Bi₂Se₃ by over half.", "The gradients are those of the magnetic state, whose order, uneven filling of the orbitals or slight distortion can give a site a gradient or an asymmetry that the structure's symmetry forbids. Where it makes a site's atoms differ, the largest is given. An NQR line leaves out the hyperfine field of that order, which would split it.", "The remaining notes are on the crystal's structure and ground state.", "Nearly all the compounds of Cm from which the hull is built are copies of like elements' compounds, so a missing competing phase is likelier than usual.", "A partly filled 5f shell has several states in r²SCAN, and a calculation can end in one that is up to 0.1 eV per atom above the lowest, with another gap and another ranking of the magnetic orders.", "The ground state's moments on curium are the spins alone, without the orbital moments that spin–orbit coupling brings. The real moments on curium, and their order, may be quite different, or they may vanish.", "r²SCAN puts the filled 5f levels of curium too high and the empty ones too low, so the real gap may be much wider than r²SCAN's, as it was by 1.5 to 2 eV in our tests of three dioxides.", "r²SCAN can choose the wrong magnetic order, or give one to a crystal that really has none."], "caution": "The crystal's structure or ground state is in some doubt; see the notes after the results.", "values": {"sites": {"La": {"Vzz_1e21_V_per_m2": -17.3, "asymmetry": 0.64, "Vzz_axis": "towards a neighbouring O", "isotope": "139La", "quadrupole_coupling_size_MHz": 86.2, "highest_NQR_line_MHz": 17.7}, "Cm": {"Vzz_1e21_V_per_m2": null}, "O1": {"Vzz_1e21_V_per_m2": 1.87, "asymmetry": 0.72, "isotope": "17O", "quadrupole_coupling_size_MHz": 1.16, "highest_NQR_line_MHz": 0.321}, "O2": {"Vzz_1e21_V_per_m2": 7.49, "asymmetry": 0.02, "isotope": "17O", "quadrupole_coupling_size_MHz": 4.64, "highest_NQR_line_MHz": 1.39}}}, "structure": {"cell": {"a": 10.453, "c": 10.002}, "sites": [["La", "18f", 0.0447, 0.2538, 0.6465], ["Cm", "3a", 0, 0, 0], ["O", "18f", 0.0356, 0.2265, 0.4036], ["O", "18f", 0.0438, 0.1911, 0.8933]], "relaxed_in": "r²SCAN", "starting_structure": "a guess, made by putting other elements into another crystal's structure, with its cell estimated from like compounds, by learned potentials and a fit to DFT's volumes"}, "ground_state": {"method": "r²SCAN", "program": "dft", "energy_above_hull_meV_per_atom": 0, "magnetic_order": "ferromagnetic", "kind_of_order_is_decided_in_this_method": false}, "notes_on_the_results": {"notes": ["In 10²¹ V/m², Vzz comes out as +36.1 (asymmetry 0.00) at Cm. That isn't given as a value, since the f shell may be partly filled, and this calculation can't be relied on for which of its orbitals are filled.", "The remaining notes are on the crystal's structure and ground state.", "The magnetic order is undecided, since the lowest states are too close to rank with confidence.", "The gap depends on the order: in r²SCAN and on the same k-points, another state, with opposed spins and no net moment, has a gap that is 0.20 eV wider."]}, "run_times": {"this_property": ["r²SCAN single point with electric field gradients (19 atoms, 144 k-points, spin-polarised): 48 s on 16 vCPUs (Intel Xeon)."]}}